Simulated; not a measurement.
{"formula": "AgCoO2", "space_group": "P6_3/mmc", "property": "band gap under pressure", "method": {"name": "r²SCAN+U (U = 2.3 eV on Co), from cells of slightly less and more volume with the shape and atoms relaxed, at 0 K", "program": "dft", "known_error": "In our tests of r²SCAN on nine mostly stiff crystals without moments, the gap's dE/d ln V was on average 1.0 eV from the measured one and its dE/dP 7 meV per GPa, though a soft crystal's error per GPa can be many times that."}, "notes": ["The remaining notes are on the crystal's structure and ground state.", "r²SCAN+U puts Cu's and Ag's filled d levels too high, so such a compound's gap is typically 0.8 to 1.5 eV too narrow, and can close."], "caution": "Some of these results are doubtful; see the notes after them.", "values": {"gap_slope_with_pressure_meV_per_GPa": 1.1, "gap_slope_with_log_volume_eV": -0.2, "least_direct_gap_slope_with_log_volume_eV": -0.86, "hydrostatic_bulk_modulus_GPa": 185}, "structure": {"cell": {"a": 2.867, "c": 24.508}, "sites": [["Ag", "2a", 0, 0, 0], ["Ag", "2c", "1/3", "2/3", 0.25], ["Co", "4f", "1/3", "2/3", 0.625], ["O", "4e", 0, 0, 0.0858], ["O", "4f", "1/3", "2/3", 0.1642]], "relaxed_in": "r²SCAN+U (U = 2.3 eV on Co)", "starting_structure": "a calculated one from the Materials Project"}, "ground_state": {"method": "r²SCAN+U", "program": "dft", "energy_above_hull_meV_per_atom": 0, "band_gap_eV": 1.73, "magnetic_order": "none"}, "notes_on_the_results": {"notes": ["With 2% less and more volume (steps of 0.02 in ln V), and the shape and atoms relaxed, the pressure changes by +3.87 and −3.53 GPa, which is a bulk modulus of 185 GPa. Each 1% of volume changes a by 0.39% and c by 0.23%.", "The r²SCAN+U gap changes by +4 meV when squeezed and by −4 meV when stretched, so dE/d ln V is −0.20 eV and dE/dP is 1.1 meV per GPa.", "The least direct gap changes by +17 meV when squeezed and by −17 meV when stretched, so its dE/d ln V is −0.86 eV and its dE/dP is 4.6 meV per GPa.", "A slope of under 1 eV in the volume is within the method's error, so even its sign is unsure."]}, "run_times": {"this_property": ["r²SCAN+U relaxation in a fixed cell, 5 runs (16 atoms, 338 k-points): from 12 s (1 step) to 28 s (3 steps) on 16 vCPUs (Intel Xeon), summing to 96 s.", "r²SCAN+U single point with band energies, 3 runs (16 atoms, 338 k-points, bands at 37 k-points): 34 to 35 s each on 4 vCPUs (Intel Xeon), summing to 1.7 min.", "Together these used 33 vCPU-minutes."]}}